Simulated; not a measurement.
{"formula": "Tb2ErTm3", "space_group": "C2/c", "property": "pair of antisites", "of": {"defect": "two of Er, Tb and Tm on each other's sites", "charge": 0}, "method": {"name": "r²SCAN supercell, relaxed in a fixed cell", "program": "our DFT code", "known_error": "It wasn't checked against measurement; in our tests larger cells changed it by up to 0.52 eV, and may change it by more where the two atoms aren't neighbours or leave their sites."}, "notes": ["An element's sites are numbered in the order in which the structure lists them.", "The remaining notes are on the crystal's structure and ground state.", "Tb, Er and Tm are calculated as trivalent, with their 4f electrons held in the core, so those moments and levels are left out. Their PAW files are pslibrary's, regenerated with an added f projector that was set by agreement with VASP.", "r²SCAN can give a metal moments that are too large, or that the real one lacks, and can choose the wrong order."], "caution": "Some of these results are doubtful; see the notes after them.", "structure": {"cell": {"a": 17.258, "b": 7.066, "c": 6.115, "beta": 90.03}, "sites": [["Tb", "8f", 0.1673, 0.1252, 0.4161], ["Er", "4e", 0, 0.3752, 0.25], ["Tm", "4e", 0, 0.8749, 0.25], ["Tm", "8f", 0.167, 0.3752, 0.9171]], "relaxed_in": "r²SCAN", "starting_structure": "a calculated one from the Alexandria database"}, "values": {"energy_to_exchange_two_nearby_atoms_eV": null}, "ground_state": {"method": "r²SCAN", "program": "our DFT code", "energy_above_hull_meV_per_atom": 52, "magnetic_order_without_4f_moments": "ferromagnetic", "kind_of_order_is_decided_in_this_method": false}, "notes_on_the_results": {"notes": ["Those differ slightly, which adds to the error of any difference between the runs, and can by itself fail a check.", "Its energy isn't settled. It changes the moments of atoms over 6.1 Å away by up to 0.3 μB, so the supercell has left the crystal's magnetic state. In a supercell of 48 atoms that repeats every 9.3 Å, the calculation gave 0.55 eV for the exchange of Tb–Tm1 (3.53 Å). The cell's net moment changed by −4.18 μB. A lone swap's energy in this crystal may be very different, so nothing here counts as a value. A learned potential (PET-OMat) gave DFT its first guess.", "The remaining notes are on the crystal's structure and ground state.", "The magnetic order is undecided, since the runs disagree on how the lowest states rank."]}, "run_times": {"this_property": ["The learned potential PET-OMat, relaxations of a supercell with an antisite pair (48 atoms, 7 defect positions): 17 s on 16 vCPUs (AMD EPYC).", "Our DFT code, r²SCAN relaxation in a fixed cell, 8 runs (48 atoms, 16 k-points, spin-polarised): from 4.6 min (2 steps) to 42 min (5 steps) on 16 vCPUs, summing to 3.8 h.", "Our DFT code, r²SCAN relaxation in a fixed cell, 3 runs (48 atoms, 16 k-points, spin-polarised, 3 steps): 85 to 93 min each on 16 vCPUs (Intel Xeon), summing to 4.4 h.", "Our DFT code, r²SCAN relaxation in a fixed cell (48 atoms, 16 k-points, spin-polarised, 4 steps): 2.2 h on 32 vCPUs (Intel Xeon).", "Our DFT code, r²SCAN relaxation in a fixed cell, with its SCF unconverged (48 atoms, 16 k-points, spin-polarised, 2 steps): 87 min on 16 vCPUs (Intel Xeon).", "Our DFT code, r²SCAN single point, 4 runs: from 45 s (12 atoms, 64 k-points, spin-polarised) to 11 min (12 atoms, 384 k-points, spin-polarised) on 16 vCPUs (Intel Xeon), summing to 24 min.", "Together these used 232 vCPU-hours.", "Its runs, timed or not, include those on the perfect crystal."]}}